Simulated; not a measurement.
{"material": "amorphous SiO₂/largely crystalline HfO₂ with an oxide layer of Ba", "family": "dipole layers between amorphous silica and largely crystalline hafnia", "design": {"dopant": "Ba", "codopant": null, "share": 50}, "added_cations_1e14_per_cm2": {"Ba": 7.26}, "method": "Learned potentials made this structure. NEP89 quenched the two films, and PET-MAD relaxed them, and then, with every mass set to 25 u, melted the middle of the stack at 5000 K, held it at 3200 K for 4.5 ps, cooled it to 1400 K in 9 ps and then to 100 K, and relaxed it. r²SCAN at 500 eV (PAW, Γ point, dipole correction) then relaxed it for up to 12 steps, towards 0.12 eV/Å. Atoms tagged 0 stayed where the potentials put them, and those tagged 2 moved as one body. The undoped stacks' and crystalline oxides' values were calculated beforehand in the DFT code, with the same PAW files. A threshold shift is the vacuum step of a blank, which is the same stack with a layer of HfO₂, less this stack's.", "check_against_measurements": "This method missed its check: for six elements, differences between mean shifts were 0.32 V off, where 0.25 was allowed and predicting no change gives 0.44. That supports a large change's direction, and not its size. The other quantities are unchecked. No measured shift was compared for Ba.", "limits": "There is no silicon channel, gate metal or fixed charge, and the layer was put at the interface by hand. The potentials have no explicit long-range electrostatics. PET-MAD's energies favour large dipoles more than r²SCAN's do, so it probably exaggerates differences between layers. The slab's free faces can set its gap. The melt's height is fixed by an assumed volume for each oxide, which the added thickness mostly repeats.", "note": "This is one small glass. Its step scatters from glass to glass by 0.6 to 1.2 V, depending on the layer, so only the mean of many is a prediction. A state's shares are as the DFT code divides it among the atoms, and another division would give other shares.", "zero_of_the_shifts": "The blank only adds HfO₂ to HfO₂, which should shift nothing, yet its vacuum step lies 0.26 ± 0.05 V from that of the stack with no layer, for an unknown cause. So the zero of these shifts is unsure by about that much, and those from the blank were mostly more negative than the measured ones.", "threshold_shift_of_all_cells_V": {"mean": -1.329, "standard_error": 0.079, "cells": 126, "mean_from_the_stack_with_no_layer": -1.066}, "r2SCAN": {"vacuum_step_hafnia_less_silica_eV": -0.875, "slab_gap_eV": 2.995, "highest_filled_state_shares": {"O": 0.94, "Si": 0.06, "Hf": 0.0, "Ba": 0.0}, "lowest_empty_state_shares": {"O": 0.4, "Si": 0.0, "Hf": 0.6, "Ba": 0.0}, "threshold_shift_V": 0.328, "largest_force_left_eV_per_angstrom": 0.077, "dopants": {"Ba": {"effective_coordination_number": 5.47, "oxygen_bond_angstrom": 2.723, "share_of_its_oxygens_on_Si": 0.61, "share_of_its_oxygens_on_Hf": 0.48}}, "Si_O_Si_bridges": 42, "oxygens_on_one_Si": 12, "O_O_bonds": 0}, "structure_from_the_learned_potentials": {"cell_angstrom": [10.5, 10.5, 30.0], "elements": "O O Si Si O O O O O Si O O O Si Si Si O O Si O Si O O Si O Si O Si O O O O O O O Si Si O Si O Si Si Si O O O Si Si O Si O O O O Si O O Si O O O O O O Si O O O O O Si O Hf O O O O Hf Hf Hf O O O O O Hf O Hf O Hf O O O O Hf Hf O O Hf O O O Hf Hf Hf O O O O Hf O O Hf O O Hf Hf O O O O O O O O Hf O Hf O O O O Hf O O O Hf Hf O Hf O O Hf O O Ba Ba O O Ba O O O Ba Ba Ba Ba O Ba O", "tags": "0101110001010011111010110011101101100000001000010100000110111011010100112212122211112121211122221212111212221122211211221221111211121221222112121111111111111111", "positions_angstrom": [[4.548, 9.423, 6.39], [9.804, 3.389, 9.557], [1.286, 8.733, 8.999], [0.522, 2.4, 9.882], [2.919, 5.349, 18.055], [4.003, 1.637, 11.047], [8.358, 1.677, 8.56], [8.595, 7.397, 7.853], [8.01, 4.345, 7.665], [4.788, 5.582, 10.217], [7.079, 8.586, 5.9], [0.086, 1.241, 10.918], [4.397, 6.359, 8.777], [4.321, 5.8, 7.28], [7.233, 1.55, 13.833], [5.462, 0.948, 11.391], [5.244, 9.951, 11.877], [8.63, 0.817, 13.397], [7.297, 4.535, 13.664], [0.946, 1.65, 8.542], [9.717, 6.401, 8.647], [2.76, 8.645, 8.311], [6.232, 1.002, 9.935], [2.757, 7.128, 14.839], [8.089, 6.135, 5.674], [7.242, 4.876, 6.321], [9.627, 9.373, 11.969], [3.482, 2.694, 9.928], [6.287, 1.786, 12.495], [6.336, 0.711, 5.418], [6.416, 5.542, 10.186], [4.135, 6.531, 11.303], [6.229, 2.314, 7.457], [3.586, 3.18, 14.719], [3.248, 8.361, 13.917], [0.662, 1.818, 6.931], [0.393, 9.435, 6.324], [3.767, 2.085, 8.392], [6.037, 2.273, 5.86], [2.039, 2.406, 6.355], [8.977, 3.139, 8.129], [6.831, 1.205, 8.458], [0.41, 10.294, 11.514], [0.237, 0.528, 6.025], [6.647, 10.227, 7.837], [4.456, 2.57, 5.719], [3.451, 2.866, 6.974], [7.718, 5.998, 11.101], [1.895, 8.942, 5.882], [9.652, 10.069, 13.526], [9.952, 2.892, 6.846], [6.951, 3.549, 5.348], [3.434, 4.455, 7.257], [9.718, 8.455, 5.731], [8.378, 7.651, 6.266], [4.291, 4.06, 10.103], [1.936, 3.082, 10.341], [3.227, 8.516, 6.737], [0.787, 0.062, 13.121], [9.466, 9.298, 14.876], [7.743, 3.069, 14.221], [3.613, 6.975, 6.41], [2.811, 7.522, 16.417], [3.784, 5.887, 14.462], [6.135, 9.835, 6.34], [10.342, 5.3, 7.767], [0.512, 7.299, 9.175], [8.033, 4.877, 12.25], [0.296, 9.447, 7.937], [5.799, 5.492, 6.714], [4.55, 4.449, 14.604], [1.385, 9.433, 10.493], [1.472, 0.148, 23.122], [5.307, 8.902, 22.643], [9.264, 7.287, 20.857], [0.104, 0.152, 24.595], [6.432, 8.897, 18.951], [9.309, 1.898, 24.222], [1.472, 7.148, 23.121], [9.309, 8.896, 24.225], [9.268, 3.426, 20.793], [1.259, 6.642, 14.463], [3.15, 0.533, 16.873], [6.533, 3.551, 21.007], [5.352, 7.151, 24.601], [7.876, 7.552, 19.382], [8.164, 0.148, 24.651], [5.624, 5.386, 20.455], [2.584, 1.898, 22.838], [9.871, 5.364, 20.688], [1.349, 3.738, 21.006], [5.754, 5.643, 18.471], [0.105, 7.151, 24.596], [8.164, 3.648, 24.649], [4.057, 8.897, 24.226], [6.721, 7.148, 23.127], [9.125, 9.142, 19.202], [0.057, 5.404, 22.638], [2.547, 10.484, 18.611], [7.832, 1.898, 22.839], [1.598, 1.886, 18.815], [7.925, 5.388, 19.848], [6.965, 5.687, 16.704], [1.472, 3.648, 23.122], [4.171, 7.033, 17.836], [8.164, 7.147, 24.652], [5.353, 0.15, 24.6], [7.833, 5.399, 22.838], [6.301, 0.213, 21.028], [5.16, 9.109, 20.417], [7.835, 8.897, 22.839], [5.353, 3.65, 24.601], [4.056, 5.398, 24.227], [0.424, 5.214, 19.023], [6.25, 2.089, 18.863], [4.057, 1.897, 24.228], [7.882, 3.304, 19.256], [6.393, 7.289, 20.973], [0.058, 8.902, 22.639], [5.306, 5.403, 22.644], [3.977, 6.576, 20.176], [0.104, 3.649, 24.594], [2.912, 3.649, 24.649], [1.188, 9.037, 18.662], [3.897, 0.458, 20.124], [5.167, 1.96, 20.571], [4.08, 3.832, 20.217], [6.722, 0.147, 23.128], [9.333, 1.921, 18.822], [5.63, 7.269, 16.47], [5.442, 4.482, 15.969], [2.912, 0.148, 24.65], [2.415, 5.274, 19.963], [0.057, 1.903, 22.636], [2.586, 8.898, 22.835], [0.94, 0.139, 20.917], [9.308, 5.398, 24.224], [6.72, 3.648, 23.127], [5.306, 1.903, 22.643], [0.282, 2.032, 20.341], [1.309, 6.938, 20.923], [2.911, 7.148, 24.648], [0.191, 8.75, 20.39], [2.584, 5.398, 22.837], [7.296, 7.406, 11.723], [1.653, 6.692, 11.928], [0.096, 7.784, 16.577], [6.456, 0.744, 14.976], [5.676, 4.541, 13.391], [5.863, 7.908, 13.775], [7.655, 5.675, 14.768], [8.305, 6.99, 17.522], [8.119, 4.065, 17.431], [5.946, 8.493, 9.904], [3.477, 0.519, 14.328], [0.158, 3.62, 17.054], [7.566, 0.085, 17.375], [3.868, 8.795, 18.824], [4.065, 2.987, 17.424], [8.994, 6.098, 10.107]]}, "structure_after_r2SCAN": {"cell_angstrom": [10.5, 10.5, 30.0], "elements": "O O Si Si O O O O O Si O O O Si Si Si O O Si O Si O O Si O Si O Si O O O O O O O Si Si O Si O Si Si Si O O O Si Si O Si O O O O Si O O Si O O O O O O Si O O O O O Si O Hf O O O O Hf Hf Hf O O O O O Hf O Hf O Hf O O O O Hf Hf O O Hf O O O Hf Hf Hf O O O O Hf O O Hf O O Hf Hf O O O O O O O O Hf O Hf O O O O Hf O O O Hf Hf O Hf O O Hf O O Ba Ba O O Ba O O O Ba Ba Ba Ba O Ba O", "tags": "0101110001010011111010110011101101100000001000010100000110111011010100112212122211112121211122221212111212221122211211221221111211121221222112121111111111111111", "positions_angstrom": [[4.548, 9.423, 6.39], [9.812, 3.393, 9.545], [1.286, 8.733, 8.999], [0.536, 2.41, 9.878], [2.747, 5.24, 17.748], [3.969, 1.618, 11.022], [8.358, 1.677, 8.56], [8.595, 7.397, 7.853], [8.01, 4.345, 7.665], [4.854, 5.563, 10.182], [7.079, 8.586, 5.9], [0.137, 1.272, 10.942], [4.397, 6.359, 8.777], [4.321, 5.8, 7.28], [7.166, 1.53, 13.788], [5.417, 0.902, 11.346], [5.174, 9.899, 11.802], [8.62, 0.858, 13.453], [7.197, 4.479, 13.482], [0.946, 1.65, 8.542], [9.752, 6.383, 8.588], [2.76, 8.645, 8.311], [6.201, 0.984, 9.907], [2.524, 6.918, 14.579], [8.089, 6.135, 5.674], [7.242, 4.876, 6.321], [9.537, 9.45, 11.925], [3.484, 2.703, 9.919], [6.285, 1.722, 12.413], [6.336, 0.711, 5.418], [6.47, 5.509, 10.052], [4.259, 6.525, 11.287], [6.229, 2.314, 7.457], [3.515, 2.995, 14.352], [2.916, 8.11, 13.558], [0.662, 1.818, 6.931], [0.393, 9.435, 6.324], [3.767, 2.085, 8.392], [6.037, 2.273, 5.86], [2.039, 2.406, 6.355], [8.977, 3.139, 8.129], [6.831, 1.205, 8.458], [0.382, 10.292, 11.507], [0.237, 0.528, 6.025], [6.647, 10.227, 7.837], [4.456, 2.57, 5.719], [3.451, 2.866, 6.974], [7.764, 5.926, 10.998], [1.895, 8.942, 5.882], [9.605, 10.076, 13.508], [9.952, 2.892, 6.846], [6.951, 3.549, 5.348], [3.434, 4.455, 7.257], [9.718, 8.455, 5.731], [8.378, 7.651, 6.266], [4.322, 4.051, 10.097], [1.941, 3.13, 10.31], [3.227, 8.516, 6.737], [0.742, 0.031, 13.118], [9.422, 9.286, 14.846], [7.631, 3.064, 14.146], [3.613, 6.975, 6.41], [2.641, 7.404, 16.122], [3.59, 5.701, 14.188], [6.135, 9.835, 6.34], [10.4, 5.336, 7.67], [0.512, 7.299, 9.175], [8.014, 4.749, 12.099], [0.296, 9.447, 7.937], [5.799, 5.492, 6.714], [4.431, 4.297, 14.306], [1.356, 9.437, 10.487], [1.284, 0.052, 22.817], [5.119, 8.806, 22.338], [9.09, 7.18, 20.579], [-0.084, 0.055, 24.29], [6.216, 8.781, 18.644], [9.121, 1.801, 23.918], [1.283, 7.052, 22.816], [9.121, 8.8, 23.92], [9.088, 3.332, 20.488], [1.047, 6.341, 14.271], [2.942, 0.422, 16.625], [6.359, 3.455, 20.706], [5.164, 7.054, 24.296], [7.683, 7.474, 19.132], [7.976, 0.051, 24.346], [5.437, 5.282, 20.16], [2.396, 1.802, 22.534], [9.697, 5.266, 20.381], [1.154, 3.649, 20.701], [5.553, 5.519, 18.172], [-0.083, 7.054, 24.291], [7.976, 3.552, 24.345], [3.868, 8.8, 23.921], [6.533, 7.052, 22.822], [8.915, 9.083, 18.994], [-0.131, 5.307, 22.333], [2.332, 10.377, 18.358], [7.644, 1.802, 22.534], [1.408, 1.815, 18.524], [7.733, 5.302, 19.551], [6.787, 5.611, 16.455], [1.284, 3.552, 22.817], [3.988, 6.938, 17.56], [7.975, 7.051, 24.347], [5.164, 0.053, 24.295], [7.645, 5.303, 22.533], [6.128, 0.119, 20.721], [4.969, 9.026, 20.115], [7.647, 8.801, 22.534], [5.165, 3.553, 24.296], [3.868, 5.301, 23.922], [0.232, 5.112, 18.698], [6.085, 2.007, 18.557], [3.869, 1.8, 23.923], [7.709, 3.22, 18.952], [6.199, 7.195, 20.68], [-0.131, 8.806, 22.334], [5.118, 5.306, 22.339], [3.79, 6.462, 19.868], [-0.084, 3.553, 24.289], [2.723, 3.552, 24.345], [0.976, 8.922, 18.374], [3.723, 0.38, 19.816], [5.003, 1.864, 20.269], [3.9, 3.729, 19.919], [6.533, 0.051, 22.823], [9.159, 1.833, 18.508], [5.426, 7.153, 16.171], [5.303, 4.353, 15.677], [2.724, 0.051, 24.345], [2.236, 5.157, 19.652], [-0.131, 1.806, 22.332], [2.397, 8.802, 22.53], [0.786, 0.044, 20.601], [9.12, 5.301, 23.919], [6.532, 3.552, 22.822], [5.117, 1.807, 22.338], [0.097, 1.94, 20.039], [1.128, 6.828, 20.614], [2.723, 7.051, 24.344], [0.006, 8.646, 20.115], [2.396, 5.302, 22.532], [7.351, 7.327, 11.634], [1.628, 6.418, 11.728], [-0.067, 7.548, 16.378], [6.337, 0.739, 14.892], [5.589, 4.476, 13.121], [5.584, 7.641, 13.507], [7.496, 5.675, 14.532], [8.089, 6.942, 17.263], [7.97, 4.007, 17.148], [6.032, 8.468, 9.853], [3.394, 0.317, 14.141], [-0.031, 3.462, 16.728], [7.511, -0.025, 17.156], [3.642, 8.694, 18.56], [3.904, 2.862, 17.134], [9.061, 6.015, 10.042]]}, "run_times": ["melt and quench of 2 cells with the learned potential PET-MAD, 64 runs (160 atoms): 2,282 to 7,462 s each on 4 vCPUs (AMD EPYC, Intel Xeon).", "r²SCAN relaxation, 126 runs (160 atoms): 100 to 864 s each on 16 vCPUs (AMD EPYC, Intel Xeon).", "HSE06 single point, 4 runs (160 atoms): 441 to 710 s each on 16 vCPUs (AMD EPYC, Intel Xeon)."]}